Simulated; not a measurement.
{"formula": "HgCdTe2", "space_group": "P-4m2", "property": "point defect", "of": {"defect": "Li on Hg's site"}, "method": {"name": "r²SCAN+rVV10 supercell at one k-point, searched from several starting structures in PBEsol, corrected for its size, and set against HSE06's band edges", "program": "VASP 6.6.1, with our DFT code for the band edges and the permittivity, and pydefect 0.10.1 for the correction", "known_error": "Twenty-four acceptors' levels were 0.26 eV from measured ones on average, and mostly too deep; formation energies were 0.5 eV off for Schottky and Frenkel pairs, nearly all in halides, and a like calculation of neutral oxygen vacancies was 0.8 eV off."}, "notes": ["The remaining notes are on the crystal's structure and ground state.", "The ground state's two gaps alone don't show whether spin–orbit coupling has inverted the bands.", "With spin–orbit coupling a gap in r²SCAN+rVV10 is usually too narrow, unless the bands are inverted, so it needn't be nearer the real one than the gap without."], "caution": "Some of these results are doubtful; see the notes after them.", "values": {"host_band_gap_eV": 0.72, "stable_charges": [0, -1], "transition_levels": [{"charges": "0/-1", "above_valence_band_eV": 0.02, "below_conduction_band_eV": 0.7, "kind": "shallow acceptor"}], "formation_energy_with_fermi_level_at_valence_band_top_eV": {"+1": 0.97, "0": 0.64, "-1": 0.66}, "formation_energy_with_fermi_level_in_mid_gap_eV": 0.3, "growth_for_these_energies": {"favours_the_defect": "most", "chemical_potentials_from_elements_at_0_K_eV": {"Li": -1.77, "Hg": -0.32}, "in_equilibrium_with": ["the phases into which the crystal would decompose, in its place", "elemental Te", "solid CdTe from the Materials Project", "solid Li₂Te from the Materials Project"]}}, "structure": {"cell": {"a": 4.615, "c": 6.511}, "sites": [["Hg", "1a", 0, 0, 0], ["Cd", "1c", 0.5, 0.5, 0.5], ["Te", "2g", 0, 0.5, 0.2511]], "relaxed_in": "r²SCAN+rVV10", "starting_structure": "an ordered model of a disordered alloy, made by putting other elements into a structure from the Materials Project or the Crystallography Open Database and relaxing it with the learned potential PET-OMat"}, "ground_state": {"method": "r²SCAN+rVV10", "program": "our DFT code", "energy_above_hull_meV_per_atom": 5, "magnetic_order": "none"}, "notes_on_the_results": {"notes": ["Charges from +1 to −1 were calculated, in a supercell of 48 atoms whose images lie 12.2 Å apart. There, at one mean-value k-point, away from Γ, VASP relaxed eight defect structures with PBEsol, and then, with r²SCAN+rVV10, the best at each charge that the defect held. A relaxation stops, often at its first step in the second functional, once it is predicted to gain under 4 meV more in the first or 8 meV in the second, and that gain is counted. One that runs out of steps may have up to 50 meV left. The size correction (after Kumagai and Oba) uses a static permittivity of 15.3 to 17.5 by axis. Across a direct gap of only 0.34 eV that permittivity may be too large, and so the correction too small.", "Aligned by the mean electrostatic potential, HSE06's valence-band top lies 0.21 eV below r²SCAN+rVV10's, and its conduction-band bottom 0.22 eV above r²SCAN+rVV10's, whose gap is 0.29 eV with the supercell's settings. These values leave out spin–orbit coupling, which narrows the ground state's gap by 0.24 eV. Unless it is said below, a deep level stays put while those edges move, so its depth changes by that edge's shift.", "The level (0/−1) is shallow: no deeper state of its hole was found by a search that began in PBEsol, and a hydrogen-like model with a calculated band mass of 0.34 free-electron masses binds it by roughly 0.016 eV. No positive state was found to be stable in the gap (though the crossing (+1/−1) lies only 0.16 eV inside the valence band).", "At a charge of −1, it has 4 Te at 2.74 Å, where Hg had 4 Te at 2.83 Å.", "At a charge of +1 it or the atoms near it can rearrange, but the best such structure that was found misses being stable by 0.33 eV where it comes nearest: it has 4 Te at 2.62 to 2.76 Å, where Hg had 4 Te at 2.83 Å, and lies 0.6 Å off the site, and 2 Te atoms have moved 0.9 Å towards the defect's site.", "These energies put the crystal 5 meV per atom above its competing phases of other formulas, which is within the functional's error, so it is taken as level with them, which narrows the chemical potentials' range or fixes them.", "With the Fermi level less than 0.06 eV below the conduction-band bottom its energy is below zero, so it would form until it had pushed the Fermi level back.", "Places off the site weren't searched at a charge of −1, and so small an ion may lie lower at one. Only the nearest neighbours are listed, so longer bonds may be left out.", "Another form of this crystal is 1 meV per atom lower, so this one may be unstable to a distortion that this supercell can't hold.", "The remaining notes are on the crystal's structure and ground state.", "In r²SCAN+rVV10, a gap as narrow as this crystal's is often half the real one, or less."]}, "run_times": {"this_property": ["Our DFT code, r²SCAN single point, 2 runs (4 atoms): 6 s (64 k-points) and 9 s (256 k-points) on 4 vCPUs (AMD EPYC).", "Our DFT code, r²SCAN single point with band energies, 4 runs (4 atoms): from 7 s (150 k-points, bands at 3 k-points) to 12 s (150 k-points, bands at 90 k-points) on 4 vCPUs (AMD EPYC), summing to 34 s.", "Our DFT code, HSE06 single point (4 atoms, 108 k-points): 16 s on 16 vCPUs (AMD EPYC).", "Our DFT code, r²SCAN DFPT Γ-point phonons, permittivity and Born charges with their ground state (4 atoms, 256 k-points, 1,372-point k-mesh for the density and further k-points of its own for the field's response): 25 s on 16 vCPUs (AMD EPYC).", "pydefect, finite-size charge corrections, 7 runs: 2 to 3 s each on 4 vCPUs (AMD EPYC), summing to 16 s.", "Its runs, timed or not, include those on the perfect crystal, and any on an element, but not those behind its hull of competing phases."]}}